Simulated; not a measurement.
{"formula": "Eu3Pd4As4", "space_group": "Pmmm", "property": "surface energy and work function", "of": {"face": "(0 0 1)", "terminations": ["Pd, with As at 1.15 Å beneath it as cut", "Eu, with As at 1.07 Å beneath it as cut"]}, "method": {"name": "r²SCAN on a slab", "program": "dft", "known_error": "In our r²SCAN tests on four faces of Fe and Ni, work functions were 0.25 to 1.0 eV too low, and Fe's mean surface energy matched measurement; other magnets' are untested."}, "notes": ["The slab was started in the crystal's magnetic order, and no other was tried at the face.", "The surface stress is rough: in our test on one face of a metal, it went from 0.8 to 1.9 N/m with the mesh and the thickness.", "The moments are sizes, for each element's outermost atoms, however deep those lie. Each is within a sphere whose radius is about 0.4 of its atom's shortest bond, so a change in that bond at the face changes the value by that alone.", "The cut breaks 22.3 Eu–Pd (3.30 Å), 11.2 Eu–As (3.28 Å) and 5.6 Pd–As (2.46 Å) bonds per nm², for the two new faces together.", "The slab's two sides differ, so its energy and stress are their means, and any pair of numbers is in the order of the terminations.", "The slab is bare and stoichiometric. A learned potential (PET-OMat) chose its cut and starting positions, from which r²SCAN relaxed it, with its middle held. A reconstruction may have been missed, and no other thickness was tried.", "The remaining notes are on the crystal's structure and ground state.", "r²SCAN puts Eu's filled 4f levels too high, which narrows the gap of a compound of divalent Eu or closes it, and its volume can be 5% too small.", "r²SCAN can choose the wrong magnetic order in a metal."], "structure": {"cell": {"a": 4.16, "b": 4.307, "c": 12.764}, "sites": [["Eu", "1a", 0, 0, 0], ["Eu", "2r", 0, 0.5, 0.2987], ["Pd", "1c", 0, 0, 0.5], ["Pd", "1h", 0.5, 0.5, 0.5], ["Pd", "2s", 0.5, 0, 0.1898], ["As", "2s", 0.5, 0, 0.3828], ["As", "2t", 0.5, 0.5, 0.0997]], "relaxed_in": "r²SCAN", "starting_structure": "a calculated one from the Materials Project", "slab": {"atoms": 22, "thickness_A": 12.8, "surface_cell": {"a": 4.31, "b": 8.32, "gamma": 90.0}}}, "values": {"mean_surface_energy_J_per_m2": 1.07, "work_function_eV": [4.28, 2.21], "mean_tensile_surface_stress_averaged_over_directions_N_per_m": 0.1, "outer_atoms_move_out_from_slab_middle_A": [{"Pd": -0.33}, {"Eu": -0.32}], "moment_within_spheres_of_topmost_atoms_μB": [{"Eu": 6.68}, {"Eu": 6.81}], "their_moment_within_spheres_in_the_crystal_μB": [{"Eu": 6.76}, {"Eu": 6.76}]}, "ground_state": {"method": "r²SCAN", "program": "dft", "energy_above_hull_meV_per_atom": 0, "magnetic_order": "antiferromagnetic"}, "notes_on_the_results": {"notes": ["Another cut of this face gives 1.03 J/m²."]}, "run_times": {"this_property": ["The learned potential PET-OMat, first guess at the structure, which DFT may not use (22 atoms): 8 s on 4 vCPUs (AMD EPYC).", "The learned potential PET-OMat, screening and relaxations of candidate slabs, 3 runs (at most 96 atoms): from 29 s (1 face) to 3.5 min (12 faces) on 16 vCPUs (AMD EPYC), summing to 5.0 min.", "r²SCAN relaxation in a fixed cell, 4 runs (spin-polarised, cell with vacuum): from 3.2 min (22 atoms, 45 k-points, 5 steps) to 20 min (66 atoms, 15 k-points, 6 steps) on 16 vCPUs (Intel Xeon), summing to 43 min.", "r²SCAN single point, 7 runs (spin-polarised): from 2.6 min (22 atoms, 91 k-points, cell with vacuum) to 12 min (88 atoms, 20 k-points, cell with vacuum) on 16 vCPUs (Intel Xeon), summing to 45 min.", "Together these used 25 vCPU-hours.", "These runs were for 4 cuts of its faces together."]}}